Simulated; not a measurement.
{"formula": "Cu2S", "space_group": "Imm2", "property": "electric field gradients and quadrupole couplings", "method": {"name": "r²SCAN", "program": "dft", "known_error": "These runs use's own PAW data, which differ from the ground state's."}, "notes": ["The gradients are for atoms at rest. Vzz is the tensor's principal value of largest size. A coupling is the size of eQVzz/h, for the isotope's tabulated quadrupole moment Q (Stone, IAEA, INDC(NDS)-0833, 2021).", "The remaining notes are on the crystal's structure and ground state.", "r²SCAN puts Cu's and Ag's filled d levels too high, so such a compound's gap is typically 0.6 to 1.1 eV too narrow, and can close."], "caution": "Some of these results are doubtful; see the notes after them.", "structure": {"cell": {"a": 3.683, "b": 6.082, "c": 4.063}, "sites": [["Cu", "4d", 0, 0.2927, 0], ["S", "2a", 0, 0, 0.3259]], "relaxed_in": "r²SCAN", "starting_structure": "a calculated one from the Materials Project"}, "values": {"sites": {"Cu": {"Vzz_1e21_V_per_m2": 6.26, "asymmetry": 0.67, "Vzz_axis": "at 85° to its shortest bond (to S)", "isotope": "63Cu", "quadrupole_coupling_size_MHz": 33.3, "highest_NQR_line_MHz": 17.9}, "S": {"Vzz_1e21_V_per_m2": -3.78, "asymmetry": 0.73, "isotope": "33S", "quadrupole_coupling_size_MHz": 6.35, "highest_NQR_line_MHz": 3.44}}}, "ground_state": {"method": "r²SCAN", "program": "dft", "energy_above_hull_meV_per_atom": 66, "magnetic_order": "none"}, "notes_on_the_results": {"notes": ["By Löwdin's projections in the DFT code, Cu's d orbitals hold 9.82 electrons, and dxy + dx²−y² − (dxz + dyz)/2 − dz² is −0.04, with z along the axis of Vzz. These counts move charge from anions to cations, so they compare only between sites with like neighbours, and to about 0.03 electron. A positive imbalance makes Vzz more positive, but uneven p orbitals, which aren't counted, often outweigh it.", "At S, a coarser mesh of k-points may change the gradient by up to a quarter, or by 0.04 × 10²¹ V/m² where it is small.", "The remaining notes are on the crystal's structure and ground state.", "Another structure of this formula, one from the Materials Project in space group P2_1/c, lies 47 meV per atom below the crystal.", "Another structure of this formula, one from the Materials Project in space group P4_32_12, lies 41 meV per atom below the crystal."]}, "run_times": {"this_property": ["r²SCAN single point with electric field gradients (3 atoms, 24,696 k-points): 2.2 min on 4 vCPUs (Intel Xeon).", "r²SCAN single point with electric field gradients on a coarser k-mesh as a check (3 atoms, 9,000 k-points): 56 s on 4 vCPUs (Intel Xeon).", "r²SCAN single point (3 atoms, 800 k-points): 15 s on 4 vCPUs (Intel Xeon).", "Together these used 14 vCPU-minutes."]}}